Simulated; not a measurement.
{"formula": "Ba6PtAg", "space_group": "P-31c", "property": "Bader charges", "method": {"name": "r²SCAN, with Bader's analysis of the density", "program": "our DFT code", "known_error": "In our tests on over 100 crystals, our DFT code's and VASP's mean charges of an element differed by 0.01 e in the median, and by about 0.3 e at most, in perchlorates, where our DFT code's match a calculation with all the electrons."}, "notes": ["A Bader charge is not an oxidation state: in a salt it's usually smaller, and in an alloy it also counts how the atoms share the space.", "Our own script averages the atoms' charges, and gives any maximum of the density on a bond between two like atoms of a non-metal or metalloid to those atoms.", "The values leave out spin–orbit coupling.", "The remaining notes are on the crystal's structure and ground state.", "r²SCAN can give a metal moments that are too large, or that the real one lacks, and can choose the wrong order."], "caution": "Some of these results are doubtful; see the notes after them.", "structure": {"cell": {"a": 8.001, "c": 15.326}, "sites": [["Ba", "12i", 0.0002, 0.3195, 0.6197], ["Pt", "2b", 0, 0, 0], ["Ag", "2c", "1/3", "2/3", 0.25]], "relaxed_in": "r²SCAN", "starting_structure": "a calculated one from the Alexandria database"}, "values": {"mean_charges_e": null}, "ground_state": {"method": "r²SCAN", "program": "our DFT code", "energy_above_hull_meV_per_atom": 14, "magnetic_order": "ferromagnetic", "kind_of_order_is_decided_in_this_method": false}, "notes_on_the_results": {"notes": ["A run for this analysis departs from the ground state's: a moment differs by 0.48 μB. So one of the two isn't converged, or they are in different states. For that reason its figures, which follow, don't count as the crystal's values.", "Bader charges, in e, as each element's mean: Ba +0.64, Pt −2.17 and Ag −1.67.", "The atoms' regions have mean volumes, in Å³, of: Ba 52.8, Pt 51.9 and Ag 56.4."]}, "run_times": {"this_property": ["Our DFT code, r²SCAN single point with Bader charges (16 atoms, 144 k-points, spin-polarised): 2.6 min on 16 vCPUs (AMD EPYC)."]}}